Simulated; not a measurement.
{"material": "amorphous SiO₂/largely crystalline HfO₂ with an oxide layer of 50% Hg and 50% Lu", "family": "dipole layers between amorphous silica and largely crystalline hafnia", "design": {"dopant": "Lu", "codopant": "Hg", "share": 50}, "added_cations_1e14_per_cm2": {"Hg": 3.63, "Lu": 3.63}, "method": "Learned potentials made this structure. NEP89 quenched the two films, and PET-MAD relaxed them, and then, with every mass set to 25 u, melted the middle of the stack at 5000 K, held it at 3200 K for 4.5 ps, cooled it to 1400 K in 9 ps and then to 100 K, and relaxed it. r²SCAN at 500 eV (PAW, Γ point, dipole correction) then relaxed it for up to 12 steps, towards 0.12 eV/Å. Atoms tagged 0 stayed where the potentials put them, and those tagged 2 moved as one body. The undoped stacks' and crystalline oxides' values were calculated beforehand in the DFT code, with the same PAW files. A threshold shift is the vacuum step of a blank, which is the same stack with a layer of HfO₂, less this stack's.", "check_against_measurements": "This method missed its check: for six elements, differences between mean shifts were 0.32 V off, where 0.25 was allowed and predicting no change gives 0.44. That supports a large change's direction, and not its size. The other quantities are unchecked. No measured shift was compared for Hg. No measured shift was compared for Lu.", "limits": "There is no silicon channel, gate metal or fixed charge, and the layer was put at the interface by hand. The potentials have no explicit long-range electrostatics. PET-MAD's energies favour large dipoles more than r²SCAN's do, so it probably exaggerates differences between layers. The slab's free faces can set its gap. The melt's height is fixed by an assumed volume for each oxide, which the added thickness mostly repeats.", "note": "This is one small glass. Its step scatters from glass to glass by 0.6 to 1.2 V, depending on the layer, so only the mean of many is a prediction. A state's shares are as the DFT code divides it among the atoms, and another division would give other shares.", "zero_of_the_shifts": "The blank only adds HfO₂ to HfO₂, which should shift nothing, yet its vacuum step lies 0.26 ± 0.05 V from that of the stack with no layer, for an unknown cause. So the zero of these shifts is unsure by about that much, and those from the blank were mostly more negative than the measured ones.", "left_out_of_the_mean_because": "the gap was under 0.2 eV", "r2SCAN": {"vacuum_step_hafnia_less_silica_eV": 0.246, "slab_gap_eV": 0.021, "highest_filled_state_shares": {"Si": 0.01, "O": 0.67, "Hf": 0.02, "Lu": 0.04, "Hg": 0.27}, "lowest_empty_state_shares": {"Si": 0.01, "O": 0.75, "Hf": 0.02, "Lu": 0.02, "Hg": 0.19}, "threshold_shift_V": -2.388, "largest_force_left_eV_per_angstrom": 0.085, "dopants": {"Hg": {"effective_coordination_number": 2.58, "oxygen_bond_angstrom": 2.18, "share_of_its_oxygens_on_Si": 0.91, "share_of_its_oxygens_on_Hf": 0.18}, "Lu": {"effective_coordination_number": 5.9, "oxygen_bond_angstrom": 2.237, "share_of_its_oxygens_on_Si": 0.5, "share_of_its_oxygens_on_Hf": 0.65}}, "Si_O_Si_bridges": 40, "oxygens_on_one_Si": 16, "O_O_bonds": 0}, "structure_from_the_learned_potentials": {"cell_angstrom": [10.5, 10.5, 29.0], "elements": "Si Si O O O Si O Si Si O O Si O O Si O O O O O O Si O O Si Si Si Si O O O Si O O O O Si O Si O O O O O Si O O O Si O O Si O Si O O Si O O O Si O Si O O O O O Si O Si O Hf O Hf O O O O O O O O O Hf Hf Hf Hf O O O O O O O Hf Hf Hf O O O O O Hf Hf O O O O Hf O Hf O O O Hf O Hf Hf O Hf O O Hf O O O O Hf Hf Hf O Hf O O O O O Hf O Hf O O O Lu Lu O O O O Hg O Hg Hg O O Lu Hg Lu O O O", "tags": "110100111011100001001011010000100110001000000011011111000101111100111011111111111121212121222112112221222221222212122122121212212121112121111222111111111111111111", "positions_angstrom": [[10.374, 4.387, 12.268], [5.696, 7.494, 9.526], [6.332, 1.3, 5.198], [2.674, 3.916, 16.107], [5.314, 8.679, 8.405], [4.929, 1.329, 6.051], [4.28, 1.607, 12.24], [8.228, 4.8, 10.336], [8.188, 10.319, 13.172], [9.841, 3.925, 6.925], [6.844, 5.275, 11.015], [8.967, 4.68, 14.896], [7.64, 8.883, 13.818], [1.359, 10.039, 5.444], [8.41, 9.022, 7.392], [3.289, 8.158, 5.624], [5.456, 6.79, 6.421], [9.357, 9.333, 16.133], [3.045, 9.826, 7.637], [9.927, 9.384, 6.963], [4.399, 6.615, 10.019], [8.284, 3.799, 7.386], [2.927, 2.444, 10.102], [0.151, 5.975, 12.04], [10.483, 0.13, 6.089], [10.193, 6.874, 10.764], [7.74, 1.018, 5.972], [6.879, 6.454, 7.115], [4.402, 2.863, 6.131], [0.426, 1.409, 6.959], [8.039, 10.244, 11.515], [3.821, 6.833, 6.404], [3.861, 0.31, 5.361], [2.525, 1.888, 14.3], [7.314, 1.028, 13.696], [8.003, 7.577, 6.787], [0.567, 2.962, 7.351], [3.082, 6.84, 7.882], [1.658, 3.455, 10.093], [7.867, 2.301, 6.958], [8.279, 9.181, 8.984], [9.19, 0.723, 5.218], [6.716, 6.516, 8.734], [3.444, 5.372, 5.777], [4.472, 10.071, 8.41], [1.948, 3.514, 6.776], [4.939, 1.264, 14.917], [4.19, 0.1, 9.936], [2.856, 9.693, 6.007], [9.603, 4.085, 16.242], [9.004, 3.964, 11.513], [3.364, 5.76, 9.064], [6.518, 8.237, 10.708], [4.033, 2.046, 13.817], [8.104, 3.951, 8.978], [0.556, 2.949, 8.969], [3.469, 4.04, 6.727], [9.274, 5.947, 9.819], [7.447, 10.14, 6.754], [8.72, 6.263, 14.957], [4.127, 4.415, 15.502], [2.089, 0.378, 11.555], [9.947, 0.114, 15.309], [0.946, 7.503, 9.974], [3.98, 4.497, 8.232], [5.157, 0.792, 7.585], [2.156, 5.01, 9.841], [9.19, 8.051, 11.253], [3.378, 1.128, 10.962], [7.414, 4.981, 6.69], [8.01, 8.926, 10.581], [4.436, 3.669, 13.923], [4.055, 7.491, 16.363], [2.393, 7.987, 20.194], [7.589, 6.665, 19.592], [7.633, 3.887, 14.443], [9.259, 8.013, 20.171], [2.436, 5.511, 19.866], [6.028, 7.835, 16.08], [10.241, 4.156, 13.867], [3.911, 5.721, 17.751], [0.586, 5.252, 18.116], [2.366, 9.649, 23.794], [5.967, 7.885, 20.19], [2.364, 2.965, 22.268], [9.401, 9.34, 18.505], [5.864, 8.214, 22.274], [2.294, 9.268, 18.541], [4.114, 6.811, 21.788], [3.571, 0.421, 17.853], [9.366, 9.645, 23.799], [7.614, 9.333, 21.981], [2.364, 1.589, 23.741], [0.8, 2.724, 17.893], [2.317, 0.249, 20.053], [4.116, 0.3, 23.366], [2.379, 4.229, 18.303], [7.963, 7.835, 15.911], [2.365, 6.839, 23.744], [0.615, 9.332, 21.978], [0.618, 6.812, 21.787], [9.512, 0.21, 20.038], [0.614, 4.082, 21.976], [5.865, 2.966, 22.268], [7.616, 0.298, 23.367], [2.362, 4.398, 23.795], [7.613, 6.813, 21.788], [2.3, 2.81, 20.061], [4.114, 1.562, 21.784], [7.615, 5.549, 23.367], [0.617, 1.561, 21.783], [9.365, 2.965, 22.268], [0.608, 0.001, 18.127], [5.866, 4.394, 23.798], [5.803, 2.416, 19.977], [4.114, 5.549, 23.369], [7.616, 1.561, 21.784], [3.865, 1.535, 19.557], [0.616, 5.548, 23.366], [9.365, 6.836, 23.741], [0.61, 6.592, 19.687], [4.115, 4.083, 21.98], [3.807, 8.898, 14.618], [9.365, 8.215, 22.272], [8.234, 7.634, 17.859], [4.118, 9.335, 21.977], [9.365, 1.585, 23.737], [4.054, 3.057, 18.275], [2.366, 8.215, 22.271], [0.615, 1.38, 19.596], [0.616, 0.3, 23.364], [9.326, 5.498, 19.895], [4.196, 6.74, 19.648], [0.98, 0.487, 15.562], [5.864, 9.643, 23.802], [0.618, 8.012, 18.348], [9.366, 4.396, 23.796], [9.432, 2.792, 19.93], [5.929, 3.934, 18.305], [7.61, 5.174, 18.079], [9.358, 4.13, 18.339], [5.866, 1.583, 23.736], [7.616, 4.083, 21.978], [5.862, 6.834, 23.743], [7.091, 2.124, 15.554], [7.718, 1.318, 19.554], [4.066, 5.943, 15.058], [2.456, 8.714, 16.558], [7.494, 2.68, 17.816], [5.48, 3.869, 16.256], [6.622, 1.958, 10.456], [5.783, 5.378, 19.746], [5.599, 9.06, 13.841], [1.515, 9.203, 10.765], [7.704, 10.308, 18.159], [9.728, 10.338, 13.689], [0.81, 2.675, 15.689], [6.139, 4.357, 12.709], [3.075, 0.113, 15.736], [9.215, 1.515, 15.687], [4.14, 8.21, 18.31], [1.038, 3.488, 11.592]]}, "structure_after_r2SCAN": {"cell_angstrom": [10.5, 10.5, 29.0], "elements": "Si Si O O O Si O Si Si O O Si O O Si O O O O O O Si O O Si Si Si Si O O O Si O O O O Si O Si O O O O O Si O O O Si O O Si O Si O O Si O O O Si O Si O O O O O Si O Si O Hf O Hf O O O O O O O O O Hf Hf Hf Hf O O O O O O O Hf Hf Hf O O O O O Hf Hf O O O O Hf O Hf O O O Hf O Hf Hf O Hf O O Hf O O O O Hf Hf Hf O Hf O O O O O Hf O Hf O O O Lu Lu O O O O Hg O Hg Hg O O Lu Hg Lu O O O", "tags": "110100111011100001001011010000100110001000000011011111000101111100111011111111111121212121222112112221222221222212122122121212212121112121111222111111111111111111", "positions_angstrom": [[10.415, 4.363, 12.204], [5.691, 7.49, 9.522], [6.332, 1.3, 5.198], [2.584, 3.932, 15.932], [5.314, 8.679, 8.405], [4.929, 1.329, 6.051], [4.294, 1.61, 12.137], [8.264, 4.834, 10.305], [8.226, 10.248, 13.07], [9.841, 3.925, 6.925], [6.954, 5.406, 11.046], [8.9, 4.614, 14.755], [7.616, 8.846, 13.676], [1.359, 10.039, 5.444], [8.41, 9.022, 7.392], [3.289, 8.158, 5.624], [5.456, 6.79, 6.421], [9.357, 9.24, 15.964], [3.045, 9.826, 7.637], [9.927, 9.384, 6.963], [4.405, 6.602, 10.017], [8.284, 3.799, 7.386], [2.97, 2.478, 10.006], [0.184, 5.948, 11.985], [10.483, 0.13, 6.089], [10.221, 6.867, 10.729], [7.74, 1.018, 5.972], [6.879, 6.454, 7.115], [4.402, 2.863, 6.131], [0.426, 1.409, 6.959], [8.082, 10.242, 11.414], [3.821, 6.833, 6.404], [3.861, 0.31, 5.361], [2.512, 1.851, 14.168], [7.345, 1.008, 13.509], [8.003, 7.577, 6.787], [0.567, 2.962, 7.351], [3.082, 6.84, 7.882], [1.678, 3.46, 10.06], [7.867, 2.301, 6.958], [8.279, 9.181, 8.984], [9.19, 0.723, 5.218], [6.716, 6.516, 8.734], [3.444, 5.372, 5.777], [4.472, 10.071, 8.41], [1.948, 3.514, 6.776], [4.962, 1.292, 14.769], [4.213, 0.106, 9.926], [2.856, 9.693, 6.007], [9.494, 4.008, 16.108], [9.059, 3.938, 11.422], [3.362, 5.762, 9.058], [6.51, 8.237, 10.705], [4.013, 2.06, 13.707], [8.104, 3.951, 8.978], [0.556, 2.949, 8.969], [3.469, 4.04, 6.727], [9.329, 5.945, 9.752], [7.447, 10.14, 6.754], [8.655, 6.197, 14.791], [4.037, 4.437, 15.355], [2.031, 0.477, 11.434], [9.95, 0.043, 15.19], [0.952, 7.537, 9.948], [3.98, 4.497, 8.232], [5.157, 0.792, 7.585], [2.139, 5.024, 9.817], [9.18, 8.007, 11.239], [3.367, 1.157, 10.874], [7.414, 4.981, 6.69], [8.013, 8.877, 10.55], [4.332, 3.695, 13.778], [4.025, 7.469, 16.192], [2.301, 7.979, 19.984], [7.502, 6.623, 19.426], [7.589, 3.812, 14.272], [9.166, 7.985, 19.966], [2.338, 5.498, 19.692], [5.99, 7.808, 15.863], [10.224, 4.106, 13.789], [3.762, 5.775, 17.544], [0.479, 5.251, 17.942], [2.26, 9.642, 23.604], [5.859, 7.864, 19.976], [2.258, 2.957, 22.078], [9.34, 9.298, 18.324], [5.757, 8.206, 22.084], [2.207, 9.273, 18.377], [4.008, 6.803, 21.598], [3.515, 0.427, 17.681], [9.259, 9.638, 23.609], [7.508, 9.325, 21.791], [2.257, 1.581, 23.551], [0.721, 2.714, 17.724], [2.228, 0.242, 19.864], [4.01, 0.292, 23.176], [2.263, 4.227, 18.141], [7.927, 7.779, 15.738], [2.258, 6.832, 23.554], [0.508, 9.325, 21.788], [0.511, 6.804, 21.597], [9.41, 0.165, 19.835], [0.508, 4.075, 21.786], [5.758, 2.958, 22.078], [7.509, 0.291, 23.177], [2.256, 4.39, 23.605], [7.507, 6.805, 21.598], [2.185, 2.801, 19.873], [4.007, 1.554, 21.594], [7.509, 5.541, 23.177], [0.511, 1.553, 21.593], [9.258, 2.957, 22.078], [0.524, -0.003, 17.948], [5.76, 4.386, 23.608], [5.719, 2.406, 19.779], [4.008, 5.541, 23.179], [7.51, 1.553, 21.594], [3.771, 1.549, 19.392], [0.509, 5.541, 23.176], [9.259, 6.828, 23.551], [0.511, 6.584, 19.514], [4.009, 4.076, 21.79], [3.77, 8.897, 14.421], [9.258, 8.207, 22.082], [8.111, 7.629, 17.689], [4.012, 9.328, 21.787], [9.258, 1.577, 23.547], [3.955, 3.084, 18.116], [2.26, 8.208, 22.081], [0.524, 1.386, 19.432], [0.509, 0.292, 23.174], [9.231, 5.471, 19.733], [4.087, 6.725, 19.476], [0.973, 0.446, 15.438], [5.758, 9.635, 23.612], [0.535, 8.005, 18.155], [9.259, 4.388, 23.606], [9.325, 2.751, 19.74], [5.84, 3.906, 18.153], [7.527, 5.149, 17.904], [9.274, 4.118, 18.189], [5.76, 1.576, 23.546], [7.509, 4.076, 21.788], [5.756, 6.827, 23.553], [7.061, 2.101, 15.468], [7.627, 1.296, 19.38], [4.009, 5.952, 14.853], [2.428, 8.697, 16.393], [7.404, 2.646, 17.636], [5.392, 3.905, 16.105], [6.862, 2.048, 11.372], [5.665, 5.365, 19.545], [5.564, 8.99, 13.651], [1.482, 9.262, 10.706], [7.645, 10.324, 17.885], [9.76, 10.27, 13.559], [0.746, 2.648, 15.544], [5.973, 4.534, 12.63], [3.08, 0.101, 15.579], [9.17, 1.418, 15.534], [4.103, 8.239, 18.139], [1.096, 3.46, 11.571]]}, "run_times": ["melt and quench of 2 cells with the learned potential PET-MAD, 64 runs (162 atoms): 2,402 to 5,779 s each on 4 vCPUs (AMD EPYC, Intel Xeon).", "r²SCAN relaxation, 122 runs (162 atoms): 155 to 1,559 s each on 16 vCPUs (AMD EPYC, Intel Xeon).", "HSE06 single point, 3 runs (162 atoms): 502 to 911 s each on 16 vCPUs (AMD EPYC, Intel Xeon)."]}